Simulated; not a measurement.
{"material": "GaN with Mg on 16.7% of the cation sites and Nb on 8.33% of the cation sites, stress-free", "wanted": "its permittivity, stiffness and piezoelectric constants", "series": ["GaN with 2n Mg on cation sites and n Nb on cation sites, in a cell of 48 formula units, stress-free: the number n changes", "GaN with 8 X on cation sites and 4 Nb on cation sites, in a cell of 48 formula units, stress-free: the element X changes", "GaN with 8 Mg on cation sites and 4 X on cation sites, in a cell of 48 formula units, stress-free: the element X changes"], "method": "Plane-wave PAW DFT in our DFT code, at 0 K, in a neutral periodic cell of 48 formula units, Ga36Mg8Nb4N48, with a smooth cutoff centred at 570 eV (510 in HSE06). Structures were searched with the learned potential PET-MAD, and relaxed on the forces of r²SCAN+rVV10. The cations are in one fixed quasi-random arrangement. The cell's a and c are relaxed, and it keeps its hexagonal shape. Values in r²SCAN, PBEsol, LDA and HSE06 are each relaxed again in that functional, on its own lattice. Gaps are between the last filled and the first empty level on four k-points that include Γ, after a search for lower electronic states. Optical permittivities and Born charges are by perturbation theory, on k-points that our DFT code refines. The ions' harmonic response, the stiffness and the Berry phases are by finite differences on a shifted 2×2×2 k-mesh, and in HSE06 on those four points.", "definitions": "Permittivities are relative and at fixed strain, stiffnesses are at fixed field, and piezoelectric constants are the proper ones. All are those of one domain, with no part from moving walls, hopping defects or a change of phase. Axis 3 is c, from a cation to the anion that it bonds along c, and the tensors are averaged about it. d33f = e33/C33 and e31f = e31 − e33·C13/C33 are a clamped film's, kt² = e33²/(e33² + ε₀·ε33·C33), and the sound speed is the longitudinal one at open circuit. The effective polar frequency is that at which one vibration with all the Born charges' strength would give the ions' part of the permittivity. The shifts are means along axis 3, for a field or a strain along it, and linearity is tested only there. Coordinations are Hoppe's effective ones.", "known_errors": ["Mean errors of r²SCAN+rVV10 against measurements at room temperature, with marks that were set beforehand: undoped wurtzites' stiffness, 5% on 15 values (mark 10%); undoped wurtzites' piezoelectric constants, 17% on 6 values (mark 20%); undoped wurtzites' static permittivity, 8% on 5 values (mark 15%); d33 in wurtzite alloys other than AlScN, 57% on 4 values (mark 30%), which misses; their gain in d33, 37% on 6 changes with doping (mark 50%); wurtzites' optical permittivity, 12% on 11 values (mark 10%) and 37% on 5 changes with doping (mark 50%), which misses.", "For GaN alone, the sizes were off by these amounts: static permittivity +0 to +1% (2 values); stiffness −2 to +5% (5 values); optical permittivity +1% (1 value).", "Most alloys' measured values are films' or resonators', and laboratories differ by up to about half, so that error may not all be the method's. Strained films, GaN's piezoelectric constants and hosts other than AlN, GaN and ZnO weren't checked against measurements.", "Against denser k-meshes, in three alloys, the semilocal permittivities, stiffnesses and e33 moved by 0.2% at most, and the shears' e by under 2%.", "In 8 polar cells VASP, along our DFT code's patterns of shifts, differed on average by 12.6% in the ions' part of ε33, 1.2% in e33 and 0.3% in C33.", "In 12 nitride alloys, the standard deviation between two or three quasi-random arrangements was 0 to 8% in e33, 1 to 12% in d33f and 0 to 5% in ε33."], "phases": {"wurtzite": {"static_permittivity_33": {"r²SCAN+rVV10": 11.77, "r²SCAN": 11.86, "PBEsol": 12.6, "LDA": 12.14, "HSE06": 11.56}, "static_permittivity_11": {"r²SCAN+rVV10": 10.43, "r²SCAN": 10.51, "PBEsol": 11.12, "LDA": 10.74, "HSE06": 10.18}, "optical_permittivity_33": {"r²SCAN+rVV10": 5.79, "r²SCAN": 5.77, "PBEsol": 6.35, "LDA": 6.21, "HSE06": 5.4}, "optical_permittivity_11": {"r²SCAN+rVV10": 5.63, "r²SCAN": 5.61, "PBEsol": 6.15, "LDA": 6.02, "HSE06": 5.27}, "e33_C_per_m2": {"r²SCAN+rVV10": 1.08, "r²SCAN": 1.0, "PBEsol": 1.06, "LDA": 1.15, "HSE06": 1.02}, "e31_C_per_m2": {"r²SCAN+rVV10": -0.4, "r²SCAN": -0.37, "PBEsol": -0.4, "LDA": -0.44, "HSE06": -0.37}, "e15_C_per_m2": {"r²SCAN+rVV10": -0.27, "r²SCAN": -0.24, "PBEsol": -0.26, "LDA": -0.29, "HSE06": -0.24}, "d33_pm_per_V": {"r²SCAN+rVV10": 4.9, "r²SCAN": 4.5, "PBEsol": 5.1, "LDA": 5.3, "HSE06": 4.5}, "d31_pm_per_V": {"r²SCAN+rVV10": -2.1, "r²SCAN": -1.9, "PBEsol": -2.2, "LDA": -2.3, "HSE06": -1.9}, "d15_pm_per_V": {"r²SCAN+rVV10": -3.3, "r²SCAN": -2.9, "PBEsol": -3.4, "LDA": -3.7, "HSE06": -2.9}, "d33f_pm_per_V": {"r²SCAN+rVV10": 3.48, "r²SCAN": 3.27, "PBEsol": 3.64, "LDA": 3.71, "HSE06": 3.28}, "e31f_C_per_m2": {"r²SCAN+rVV10": -0.76, "r²SCAN": -0.69, "PBEsol": -0.76, "LDA": -0.83, "HSE06": -0.7}, "thickness_coupling_kt2_percent": {"r²SCAN+rVV10": 3.5, "r²SCAN": 3.0, "PBEsol": 3.3, "LDA": 3.8, "HSE06": 3.1}, "C33_GPa": {"r²SCAN+rVV10": 310, "r²SCAN": 308, "PBEsol": 291, "LDA": 310, "HSE06": 309}, "C11_GPa": {"r²SCAN+rVV10": 307, "r²SCAN": 305, "PBEsol": 289, "LDA": 307, "HSE06": 310}, "C12_GPa": {"r²SCAN+rVV10": 129, "r²SCAN": 124, "PBEsol": 122, "LDA": 132, "HSE06": 125}, "C13_GPa": {"r²SCAN+rVV10": 103, "r²SCAN": 99, "PBEsol": 98, "LDA": 106, "HSE06": 100}, "C44_GPa": {"r²SCAN+rVV10": 82, "r²SCAN": 82, "PBEsol": 76, "LDA": 79, "HSE06": 85}, "sound_speed_along_c_km_per_s": {"r²SCAN+rVV10": 7.63, "r²SCAN": 7.61, "PBEsol": 7.41, "LDA": 7.56, "HSE06": 7.63}, "gap_eV": {"r²SCAN+rVV10": 1.9, "r²SCAN": 1.92, "PBEsol": 1.58, "LDA": 1.53, "HSE06": 2.84}, "lattice_constants_A": {"r²SCAN+rVV10": [3.232, 5.202], "r²SCAN": [3.239, 5.214], "PBEsol": [3.237, 5.213], "LDA": [3.207, 5.165], "HSE06": [3.239, 5.207]}, "what_explains_them_in_r²SCAN+rVV10": {"c_over_a": 1.61, "mean_u": 0.3791, "least_and_most_buckling_of_a_column_A": [0.51, 0.71], "volume_per_cation_site_A3": 23.54, "density_g_per_cm3": 5.51, "by_element": {"Ga": {"coordination": 3.9, "bond_A": 1.948, "bader_charge_e": 1.65, "born_charge_11_33_e": [2.7, 2.8], "shift_against_N_pm_per_MV_per_cm": 0.27, "shift_against_N_pm_per_percent_of_strain": 0.86}, "Mg": {"coordination": 3.9, "bond_A": 2.049, "bader_charge_e": 1.7, "born_charge_11_33_e": [1.86, 2.08], "shift_against_N_pm_per_MV_per_cm": 0.28, "shift_against_N_pm_per_percent_of_strain": 1.44}, "Nb": {"coordination": 3.9, "bond_A": 1.948, "bader_charge_e": 2.36, "born_charge_11_33_e": [3.92, 4.32], "shift_against_N_pm_per_MV_per_cm": 0.23, "shift_against_N_pm_per_percent_of_strain": 1.4}, "N": {"coordination": 3.9, "bond_A": 1.964, "bader_charge_e": -1.72, "born_charge_11_33_e": [-2.66, -2.81]}}, "largest_shear_stress_that_the_held_shape_leaves_GPa": 0.3, "effective_polar_frequency_11_33_per_cm": [532, 502], "ions'_part_of_the_permittivity_33": {"linear": 5.97, "between fields of ±1 MV/cm": 5.98}, "with_the_ions_clamped": {"e33_C_per_m2": -0.83, "C33_GPa": 415}, "ions'_part_of_e33_C_per_m2": {"linear": 1.91, "between strains of ±0.5%": 1.91}}}}, "changes": {"from": "GaN, stress-free", "the wurtzite phase's static permittivity along c": {"r²SCAN+rVV10": 1.23, "r²SCAN": 1.23, "PBEsol": 1.41, "LDA": 1.44, "HSE06": 1.28, "methods_agree_on_the_sign": "yes"}, "the wurtzite phase's e33, in C/m²": {"r²SCAN+rVV10": 0.29, "r²SCAN": 0.27, "PBEsol": 0.31, "LDA": 0.34, "HSE06": 0.25, "methods_agree_on_the_sign": "yes"}, "the wurtzite phase's d33 with its plane clamped, in pm/V": {"r²SCAN+rVV10": 1.52, "r²SCAN": 1.45, "PBEsol": 1.68, "LDA": 1.73, "HSE06": 1.36, "methods_agree_on_the_sign": "yes"}, "the wurtzite phase's thickness coupling kt², in %": {"r²SCAN+rVV10": 1.9, "r²SCAN": 1.6, "PBEsol": 1.8, "LDA": 2.1, "HSE06": 1.5, "methods_agree_on_the_sign": "yes"}, "the wurtzite phase's C33, in GPa": {"r²SCAN+rVV10": -94, "r²SCAN": -91, "PBEsol": -91, "LDA": -99, "HSE06": -92, "methods_agree_on_the_sign": "yes"}}, "r²SCAN+rVV10_structure_of_the_wurtzite_phase": {"cell_A": [[9.697, 0.0, 0.0], [0.0, 11.197, 0.0], [0.0, 0.0, 10.405]], "fractional_positions": {"Ga": "0.0001 0.9999 0.9974; 0.1616 0.2500 0.9999; 0.9969 0.1653 0.2477; 0.1569 0.4115 0.2520; 0.9991 0.0012 0.5001; 0.1617 0.2519 0.4933; 0.9932 0.1666 0.7522; 0.1583 0.4182 0.7547; 0.9974 0.5001 0.0009; 0.0020 0.6608 0.2536; 0.1655 0.9243 0.2549; 0.9962 0.4953 0.5012; 0.1580 0.7548 0.4986; 0.9934 0.6630 0.7523; 0.1603 0.9219 0.7583; 0.3334 0.1689 0.2558; 0.5020 0.4075 0.2568; 0.5029 0.2487 0.4945; 0.3351 0.4926 0.9989; 0.5061 0.7541 0.9883; 0.5017 0.9306 0.2557; 0.5052 0.7552 0.4988; 0.5061 0.9197 0.7542; 0.8294 0.2462 0.9997; 0.6686 0.1646 0.2503; 0.6698 0.9998 0.5003; 0.8334 0.2503 0.4988; 0.6732 0.1648 0.7534; 0.8331 0.4154 0.7520; 0.6656 0.4981 0.9934; 0.8398 0.7521 0.9915; 0.8346 0.9241 0.2521; 0.6720 0.4919 0.5054; 0.8390 0.7536 0.5019; 0.6761 0.6640 0.7514; 0.8353 0.9181 0.7531", "Mg": "0.1590 0.7539 0.9968; 0.3325 0.9999 0.0000; 0.5045 0.2512 0.0004; 0.3327 0.9992 0.4937; 0.5048 0.4161 0.7527; 0.3311 0.4938 0.4974; 0.6690 0.0004 0.9981; 0.8366 0.4109 0.2483", "Nb": "0.3312 0.1669 0.7431; 0.3311 0.6673 0.2493; 0.3331 0.6672 0.7505; 0.6710 0.6680 0.2463", "N": "0.0007 0.9987 0.1881; 0.1660 0.2484 0.1876; 0.9982 0.1650 0.4373; 0.1561 0.4146 0.4363; 0.9989 0.0026 0.6875; 0.1603 0.2538 0.6870; 0.9991 0.1684 0.9383; 0.1650 0.4170 0.9415; 0.0062 0.5040 0.1861; 0.1680 0.7499 0.1991; 0.9985 0.6639 0.4411; 0.1564 0.9138 0.4396; 0.9988 0.4997 0.6901; 0.1634 0.7507 0.6899; 0.9937 0.6599 0.9356; 0.1595 0.9213 0.9376; 0.3328 0.0020 0.2008; 0.5003 0.2474 0.1982; 0.3308 0.1759 0.4438; 0.5093 0.4154 0.4416; 0.3334 0.9969 0.6957; 0.5017 0.2414 0.6859; 0.3250 0.1748 0.9243; 0.5001 0.4244 0.9468; 0.3317 0.4992 0.1955; 0.4996 0.7523 0.1866; 0.3335 0.6753 0.4357; 0.5099 0.9129 0.4401; 0.3223 0.5072 0.6966; 0.5048 0.7469 0.6866; 0.3380 0.6622 0.9374; 0.4999 0.9103 0.9344; 0.6681 0.9980 0.1961; 0.8328 0.2406 0.1859; 0.6691 0.1644 0.4410; 0.8335 0.4152 0.4441; 0.6697 0.9982 0.6880; 0.8341 0.2510 0.6873; 0.6728 0.1692 0.9327; 0.8332 0.4157 0.9417; 0.6592 0.5079 0.1895; 0.8388 0.7499 0.1888; 0.6697 0.6650 0.4346; 0.8350 0.9155 0.4397; 0.6753 0.5046 0.6896; 0.8347 0.7519 0.6875; 0.6708 0.6671 0.9416; 0.8411 0.9126 0.9370"}}, "run_times": ["one phase's search with PET-MAD, and its r²SCAN+rVV10 relaxations in our DFT code, 2 runs (96 atoms): 155 to 320 s each on 8 vCPUs (AMD EPYC).", "r²SCAN+rVV10 relaxations and responses to fields and strains, for 1 phase, in our DFT code (96 atoms): 106 s on one H200.", "the phases relaxed again in r²SCAN, in our DFT code, with steps from PET-MAD (96 atoms): 87 s on 8 vCPUs (AMD EPYC).", "r²SCAN relaxations and responses to fields and strains, for 1 phase, in our DFT code (96 atoms): 81 s on one H200.", "the phases relaxed again in PBEsol, in our DFT code, with steps from PET-MAD (96 atoms): 56 s on 8 vCPUs (AMD EPYC).", "PBEsol relaxations and responses to fields and strains, for 1 phase, in our DFT code (96 atoms): 76 s on one H200.", "the phases relaxed again in LDA, in our DFT code, with steps from PET-MAD (96 atoms): 66 s on 8 vCPUs (AMD EPYC).", "LDA relaxations and responses to fields and strains, for 1 phase, in our DFT code (96 atoms): 61 s on one H200.", "HSE06 relaxations and responses to fields and strains, for 1 phase, in our DFT code (96 atoms): 207 s on one H200."]}